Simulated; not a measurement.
{"formula": "V2Mo", "space_group": "I4/mmm", "property": "electric field gradients and quadrupole couplings", "method": {"name": "r²SCAN", "program": "dft", "known_error": "In our tests on 74 crystals, 83 quadrupole couplings of various elements lay typically 10% from the measured ones, and within 25% four times in five, though small ones can be far off."}, "notes": ["The gradients are for atoms at rest. Vzz is the tensor's principal value of largest size. A coupling is the size of eQVzz/h, for the isotope's tabulated quadrupole moment Q (Stone, IAEA, INDC(NDS)-0833, 2021)."], "caution": "Some of these results are doubtful; see the notes after them.", "structure": {"cell": {"a": 3.034, "c": 9.085}, "sites": [["V", "4e", 0, 0, 0.3339], ["Mo", "2a", 0, 0, 0]], "relaxed_in": "r²SCAN", "starting_structure": "a calculated one from the Alexandria database"}, "values": {"sites": {"V": {"Vzz_1e21_V_per_m2": -0.22, "asymmetry": 0.0, "Vzz_axis": "along c", "isotope": "51V", "quadrupole_coupling_size_MHz": 0.272, "highest_NQR_line_MHz": 0.058}, "Mo": {"Vzz_1e21_V_per_m2": -0.64, "asymmetry": 0.0, "isotope": "95Mo", "quadrupole_coupling_size_MHz": 0.338, "highest_NQR_line_MHz": 0.101}}}, "ground_state": {"method": "r²SCAN", "program": "dft", "energy_above_hull_meV_per_atom": 12, "magnetic_order": "none"}, "notes_on_the_results": {"notes": ["At V, a coarser mesh of k-points changes the gradient by 6%.", "By Löwdin's projections, V's d orbitals hold 3.96 electrons, and dxy + dx²−y² − (dxz + dyz)/2 − dz² is −0.03, with z along the axis of Vzz. These counts move charge from anions to cations, so they compare only between sites with like neighbours, and to about 0.03 electron. A positive imbalance makes Vzz more positive, but uneven p orbitals, which aren't counted, often outweigh it.", "At Mo, a coarser mesh of k-points may change the gradient by up to a quarter, or by 0.04 × 10²¹ V/m² where it is small."]}, "run_times": {"this_property": ["r²SCAN single point with electric field gradients (3 atoms, 24,696 k-points): 11 s on 16 vCPUs (AMD EPYC).", "r²SCAN single point with electric field gradients (3 atoms, 9,600 k-points): 14 s on 4 vCPUs (AMD EPYC).", "r²SCAN single point (3 atoms, 6,561 k-points): 15 s on 4 vCPUs (AMD EPYC).", "Together these used 4.9 vCPU-minutes."]}}